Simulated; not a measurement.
{"formula": "Zn8TeSe7", "space_group": "F-43m", "property": "Pockels effect", "method": {"name": "r²SCAN perturbation theory for χ⁽²⁾, the Raman tensors, the Born charges and the vibrations at Γ, in a clamped cell at 0 K and at low optical frequency", "program": "The DFT code, with our own scripts for combining those by Veithen, Gonze and Ghosez's formula", "known_error": "In our tests on ten bulk crystals with gaps over 1.5 eV in r²SCAN, a main entry was typically 16% from the measured one and 0.6 to 1.3 times it, but three or four times off against films of AlN and GaN, and other entries were rougher."}, "notes": ["r is in Voigt's notation, with x, y and z along a, b and c. Symmetry gives the entries that aren't listed, and all change sign in the inverted crystal.", "Each largest value is over all polarisations of the light and directions of the field. The field's sense, which isn't given, is the one that makes r positive, and its parts' signs follow that.", "A field E changes the refractive index n by −n³rE/2.", "A direction in square brackets is a lattice vector's.", "The values leave out spin–orbit coupling.", "The remaining notes are on the crystal's structure and ground state.", "The gap in r²SCAN is typically 20 to 30% too narrow, by our tests.", "With spin–orbit coupling a gap in r²SCAN is usually too narrow, so it needn't be nearer the real one than the gap without."], "structure": {"cell": {"a": 11.449}, "sites": [["Zn", "16e", 0.1299, 0.1299, 0.1299], ["Zn", "16e", 0.6247, 0.6247, 0.6247], ["Te", "4a", 0, 0, 0], ["Se", "4b", 0.5, 0.5, 0.5], ["Se", "24g", 0.5005, 0.25, 0.25]], "relaxed_in": "r²SCAN", "starting_structure": "an ordered model of a disordered alloy, made by putting other elements into a structure from the Materials Project or the Crystallography Open Database and relaxing it with the learned potential PET-OMat"}, "values": {"largest_r_pm_per_V": 2.98, "largest_n3r_pm_per_V": 50.8, "largest_n3r_over_the_permittivity_along_the_field_pm_per_V": 5.22, "of_the_largest_r": {"light_polarised": "along [111]", "field": "along [111]", "electrons_part_pm_per_V": 2.77, "ions_part_pm_per_V": 0.21, "clamped_permittivity_along_the_field": 9.72, "vibrations_that_give_most": [{"frequency_cm-1": 196, "part_pm_per_V": 0.16, "kinetic_energy": "51% on Se and 49% on Zn"}, {"frequency_cm-1": 209, "part_pm_per_V": 0.06, "kinetic_energy": "50% on Se and 47% on Zn"}]}, "r_pm_per_V": {"r41": 2.58}, "electrons_parts_pm_per_V": {"r41": 2.4}, "ions_parts_pm_per_V": {"r41": 0.18}, "refractive_index": 2.574}, "ground_state": {"method": "r²SCAN", "program": "dft", "energy_above_hull_meV_per_atom": 13, "magnetic_order": "none"}, "notes_on_the_results": {"notes": ["The electrons' response keeps r²SCAN's own gap, which is about 1.6 eV on its k-mesh, though a mesh can miss the band edges. The cell is clamped, as above its acoustic resonances, so the part that a piezoelectric strain adds is left out.", "The product n³r is largest for about the same light and field as r.", "The ratio of n³r to the clamped permittivity along the field is largest for about the same light and field as r."]}, "run_times": {"this_property": ["r²SCAN DFPT Raman tensors and χ⁽²⁾ with their ground state (16 atoms, 3×3×3 k-mesh, 5×5×5 k-mesh for the density and further k-points of its own for the field's response): 8.4 min on 16 vCPUs (AMD EPYC).", "r²SCAN DFPT Γ-point phonons, permittivity and Born charges with their ground state (16 atoms, 4×4×4 k-mesh, further k-points of its own for the field's response): 81 s on 16 vCPUs (AMD EPYC).", "Together these used 2.6 vCPU-hours."]}}